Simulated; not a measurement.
{"film": "amorphous In–Zn oxide (In:Zn = 1:1)", "defect": "one H in an oxygen vacancy", "method": "Plane-wave PAW DFT in VASP 6.6.1, with the potentials In_d, Ga_d_GW, Zn, O and H, at 450 eV, in a periodic amorphous cell of about 72 metal atoms, made self-consistent at the one k-point (¼, ¼, ¼). Each run begins with a rough one in PBEsol, which in a charged cell gives a BRMIX warning, as it starts from neutral atoms. Every run is a single point at a structure that r²SCAN relaxed in our DFT code, in a cell that a learned potential had quenched. A defect's structure is a minimum from a search about one site. It needn't be the lowest there, nor its charge the stable one. The cell has one defect for about 100 O, and a uniform background cancels any charge. Its O are matched to the perfect film's by the least movement, which also names any vacant site, and a distance from the defect is from the nearest of that site and its H. r²SCAN and LAK are meta-GGAs, and HSE06 is a screened hybrid. A shift is a core electron's binding energy, as XPS sees it, less its element's mean in the perfect cell. An initial-state shift has no hole, and is that of the depth of r²SCAN's 1s level, for the metals too. A shift with the hole comes from the cost in total energy of taking an electron from one atom's O 1s, In 3d, Ga 2p or Zn 2p shell and out of the cell, while the valence electrons relax, without spin, and the atoms and the other core electrons are held. That cost less the 1s level's depth is set against its mean over eight O, or two atoms of that metal, drawn at random from the perfect cell, and the difference is added to the initial-state shift. A defect's cell is aligned with the perfect one on the levels of the half of the atoms that lie furthest from the defect. The atoms described are any hydroxyl's O, the nearest metal to any H on metal and, where electrons are trapped, the nearby metal or pair of metals whose spheres gain most s electrons in r²SCAN. Beside an H, those must also match the metals that hold the electrons in our DFT code. If that leaves no O or no metal, the most changed one is added, which is that within 4 Å whose 1s level the defect moves most, up or down. In, Ga and Zn count as bonded to O within 2.65, 2.35 and 2.5 Å, and to H within 2.45, 2.2 and 2.25, and H to O within 1.3.", "film's_making": "The film is modelled by 7 cubic, periodic and stoichiometric cells of 162 atoms, with no surface and no hydrogen of their own. A learned potential cooled each from a melt, at 10 K/ps from 1,900 to 700 K, at no pressure. 5 more of this film's cells were dropped for beginning to crystallise. r²SCAN relaxed the cells to zero pressure, though a cube keeps a shear stress of about 1 GPa, and aged them: it put a vacancy (neutral, and +2) or a proton at each O, or a hydride beside each metal atom, relaxed, undid that and relaxed again, and kept any form that was over 0.04 eV lower with no O–O or metal–metal bond. A wider search can still find lower ones. A sputtered or ALD film isn't made so, and its structure may differ.", "known_errors": "An initial-state shift can have the wrong sign beside a defect: in our first 450 or so defects, r²SCAN's hole added 0.4 to 1.0 eV at a hydroxyl, and took 0.3 to 1.0 eV from a metal with trapped electrons, 0.2 ± 0.1 from a hydride's metal and 0.1 ± 0.2 from an O beside a vacancy. Beside a charged defect that was alone, with no free carriers, the shifts would be roughly 0.2 eV higher for each positive charge and lower for each negative one, which can be 100% of them, and that isn't added. The few drawn atoms leave the zero of the shifts with a hole unsure by about 0.04 eV, or 8% of a shift of 0.5 eV. In five defects' cells, a cutoff of 600 eV or four k-points moved r²SCAN's shifts by at most 0.01 eV, or 2% of their mean size. Between gases, such shifts were within about 5% of those of PySCF with all electrons, though each metal had only two or three gases. No larger cell was tried, and no second code has repeated a film.", "lab_check": "Against hydroxyls' measured O 1s shifts in eight crystalline hydroxides and oxyhydroxides, r²SCAN's were 14% (0.16 eV) off on average, mostly too small, which passes our bar of 25%. LAK's and HSE06's were 12% off. In amorphous InGaZnO₄, ZnGa₂O₄ and ZnAl₂O₄, seven separations of O 1s from a metal's line, less the same in that metal's own oxide, were 92% (0.23 eV) off in r²SCAN, which misses that bar, though the sources themselves scatter by 0.1 to 0.3 eV. The shifts of metal–metal bonds in GaSe and InSe had the right sign and were 33% too small, but are too few for a test. No shift at a vacancy or a hydride was checked.", "series": "XPS shifts: single H atoms in oxygen vacancies in amorphous In–Zn oxide (In:Zn = 1:1)", "cell": {"name": "cell 1, site 87", "atoms_with_no_defect": "In36 Zn36 O90", "side_Å": 12.82, "film's_density_g/cm³": 6.32}, "charge": "−1", "hydrogen_is": "H on metal", "metals_about_the_vacant_site_in_the_perfect_film": "In2Zn", "atoms_within_4_Å_of_the_defect_or_described_below,_by_their_numbers_in_this_cell,_xyz_in_Å": "the vacant site: -0.34 -1.31 1.74; H 161: 0.00 0.00 0.00; Zn 69: -0.62 0.32 1.67; Zn 63: 0.35 -0.97 -1.30; In 25: 0.64 -2.44 2.58; In 8: -1.86 -2.09 0.96; O 149: -2.26 0.49 0.47; O 108: 1.08 1.38 1.85; O 73: 0.20 2.15 -1.42; O 84: 2.31 -0.71 -1.02; O 80: -0.47 -2.65 -0.60; Zn 56: 1.17 2.43 0.20; O 93: -1.42 0.68 3.45; In 4: -1.87 2.19 -0.79; O 125: 2.47 -1.44 3.07; O 144: 0.31 -1.90 4.75; O 127: -2.11 -3.84 2.35; O 135: -0.36 -0.77 -3.22; O 104: -3.73 -1.29 1.94; O 102: 2.09 -3.62 1.12; Zn 67: 2.66 0.37 2.41; Zn 59: -0.65 1.13 -3.27; Zn 46: -3.30 -0.07 3.34; Zn 50: 2.82 0.85 -2.11; O 152: -2.37 1.24 -2.52; O 79: 0.88 -4.45 3.39; Zn 51: 1.65 -3.51 -0.69; In 3: -1.05 -0.40 5.41; O 141: -3.18 -3.44 -0.07", "about_this_form": ["A wider search in r²SCAN has since found a lower form at this site and charge.", "In r²SCAN this form's highest filled level lies over the conduction edge or within 0.3 eV of it, so in a larger cell the band may take its electrons.", "Its H is bonded as at charge +1, and metals nearby trap the two further electrons. Except in Ga-rich films with no In, such forms nearly always lie over their site's form at +1 in HSE06, even with the Fermi level at the conduction edge."], "atoms": [{"line": "O 1s of atom 149", "is": "the most changed O within 4 Å", "neighbours_(and_how_many_O_each_metal_has)": "Zn at 2.04 Å (3 O), In at 2.10 Å (6 O), In at 2.15 Å (5 O)", "from_the_defect_Å": 2.36, "in_the_perfect_film": "Zn at 2.03 Å (4 O), In at 2.17 Å (5 O), In at 2.20 Å (6 O), In at 2.41 Å (6 O)", "moved_from_there_Å": 0.19, "initial-state_shift_in_r²SCAN_eV": -0.23, "of_which_the_change_from_the_perfect_film_eV": -0.25, "shift_with_the_hole_eV": {"r²SCAN": -0.57, "LAK": -0.6, "HSE06": -0.57}}, {"line": "Zn 2p of atom 63", "is": "the nearest metal to an H on metal", "neighbours": "O at 1.99, 2.00 and 2.06 Å; H at 1.66 Å; nearest metal Zn at 2.91 Å", "from_the_defect_Å": 1.66, "in_the_perfect_film": "O at 1.93, 1.93, 2.02 and 2.10 Å; nearest metal Zn at 2.85 Å", "moved_from_there_Å": 0.43, "initial-state_shift_in_r²SCAN_eV": -0.03, "of_which_the_change_from_the_perfect_film_eV": 0.16, "shift_with_the_hole_eV": {"r²SCAN": -0.4, "LAK": -0.44, "HSE06": -0.45}}, {"line": "In 3d of atom 25", "is": "a metal with a share of the trapped electrons", "neighbours": "O at 2.14, 2.18, 2.25 and 2.38 Å; nearest metal In at 3.00 Å", "from_the_defect_Å": 1.71, "in_the_perfect_film": "O at 1.99, 2.10, 2.11, 2.22 and 2.23 Å; nearest metal Zn at 3.03 Å", "moved_from_there_Å": 0.29, "s_electrons_gained_in_r²SCAN": 0.13, "initial-state_shift_in_r²SCAN_eV": 0.17, "of_which_the_change_from_the_perfect_film_eV": 0.41, "shift_with_the_hole_eV": {"r²SCAN": -0.43, "LAK": -0.44, "HSE06": -0.47}}], "other_atoms_within_4_Å": {"columns": "the atom (and its neighbours), its distance from the defect in Å, its initial-state shift in r²SCAN, and the change in that from the perfect film, in eV", "rows": ["Zn 69 (3 O and 1 H, was 4 O) 1.66 0.59 0.98", "In 8 (4 O, was 6 O) 1.88 0.33 0.53", "O 108 (Zn4) 2.55 0.32 -0.07", "O 73 (InZn3) 2.59 -0.05 -0.12", "O 84 (Zn4, was Zn3) 2.62 -0.38 -0.03", "O 80 (In2Zn2, was In2Zn) 2.70 -0.33 0.07", "Zn 56 (4 O) 2.70 -0.08 0.08", "O 93 (In2Zn2) 2.84 -0.26 0.03", "In 4 (5 O) 2.99 -0.12 0.02", "O 125 (In3Zn) 3.11 0.06 -0.04", "O 144 (In4) 3.13 -0.10 -0.15", "O 127 (In2Zn2) 3.14 -0.32 -0.09", "O 135 (Zn4) 3.34 0.20 -0.05", "O 104 (In2Zn2) 3.40 -0.08 -0.15", "O 102 (In2Zn2) 3.41 -0.33 -0.18", "Zn 67 (4 O) 3.51 0.02 -0.04", "Zn 59 (4 O) 3.52 -0.15 -0.01", "Zn 46 (4 O) 3.59 0.03 -0.06", "Zn 50 (4 O) 3.62 0.26 0.08", "O 152 (InZn2) 3.67 -0.91 -0.01", "O 79 (In2Zn2) 3.75 -0.07 -0.22", "Zn 51 (5 O, was 4 O) 3.83 0.03 -0.15", "In 3 (6 O) 3.84 -0.30 -0.10", "O 141 (In2Zn) 3.98 -0.53 -0.18"]}, "initial-state_shifts_in_r²SCAN_of_the_cell's_89_O": {"mean_change_from_the_perfect_film_of_the_15_within_4_Å_eV": -0.1, "greatest_eV": {"here": 0.5, "at_the_same_sites_in_the_perfect_film": 0.59}, "number_over_+0.8_eV": {"here": 0, "at_the_same_sites_in_the_perfect_film": 0}}, "rough_addition_to_the_shifts_beside_the_defect_if_it_were_alone,_with_no_background_or_free_carriers,_as_a_point_charge_in_the_film's_calculated_static_permittivity_eV": -0.18, "mean_seconds_for_one_hole_on_16_vCPUs,_with_the_last_two_starting_from_r²SCAN's_orbitals": {"the start in PBEsol": 179, "r²SCAN": 474, "LAK": 488, "HSE06": 1768}, "run_times": ["r²SCAN ground state, with core levels and field gradients, in VASP, 2 runs (162 atoms): 546 to 657 s each on 16 vCPUs (Intel Xeon).", "single points with a core hole in r²SCAN, then LAK, then HSE06, in VASP, 3 runs (162 atoms): 2,191 to 3,324 s each on 16 vCPUs (AMD EPYC, Intel Xeon).", "LAK ground state, with core levels and field gradients, in VASP (162 atoms): 819 s on 16 vCPUs (AMD EPYC).", "HSE06 ground state, with core levels and field gradients, in VASP (162 atoms): 2,681 s on 16 vCPUs (AMD EPYC)."]}